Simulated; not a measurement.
{"formula": "Mg5CdO6", "space_group": "C2/m", "property": "point defect", "of": {"defect": "F on O's site", "site": ["O", "8j", 0.2373, 0.1761, 0.2434]}, "method": {"name": "HSE06 supercell at one k-point, with the atoms held where r²SCAN left them after a search in PBEsol, and corrected for its size", "program": "VASP 6.6.1, with our DFT code for the band gap and the permittivities, and pydefect 0.10.1 for the correction"}, "notes": ["Charges from +1 to −1 were calculated, in a supercell of 96 atoms whose images lie 10.6 Å apart. There, at one mean-value k-point, away from Γ, VASP relaxed twelve defect structures with PBEsol, and then, with r²SCAN, the best at each charge that the defect held. A relaxation stops, often at its first step in the second functional, once it is predicted to gain under 4 meV more in the first or 8 meV in the second, and that gain is counted. One that runs out of steps may have up to 50 meV left. The size correction (after Kumagai and Oba) uses a static permittivity of 12.3 to 13.0 by axis. Of two sites it is on the one that is lowest at a charge of +1, by 0.16 eV in PBEsol. Its other charges were started only there, and on another site its levels may differ.", "Only the nearest neighbours are listed, so longer bonds may be left out.", "The remaining notes are on the crystal's structure and ground state.", "The gap in r²SCAN is typically 20 to 30% too narrow, by our tests."], "caution": "Some of these results are doubtful; see the notes after them.", "structure": {"cell": {"a": 5.284, "b": 9.145, "c": 5.275, "beta": 109.63}, "sites": [["Mg", "2a", 0, 0, 0], ["Mg", "4g", 0, 0.3331, 0], ["Mg", "4h", 0, 0.1675, 0.5], ["Cd", "2d", 0, 0.5, 0.5], ["O", "4i", 0.2371, 0, 0.7657], ["O", "8j", 0.2373, 0.1761, 0.2434]], "relaxed_in": "r²SCAN", "starting_structure": "a calculated one from the Alexandria database"}, "values": {"host_band_gap_eV": 4.55, "stable_charges": [1, 0], "further_charges_may_be_stable": true, "transition_levels": [{"charges": "+1/0", "above_valence_band_eV": null, "below_conduction_band_eV": null}]}, "ground_state": {"method": "r²SCAN", "program": "our DFT code", "energy_above_hull_meV_per_atom": 55, "magnetic_order": "none"}, "notes_on_the_results": {"notes": ["VASP then ran HSE06 on two of the defect's structures and on the perfect cell, with the atoms held. Those are the states that were stable in r²SCAN or might become so, and the hybrid hasn't tested any other charge. The valence-band top is the perfect cell's highest level, moved by r²SCAN's step from its k-point to the true top, and the gap of 4.6 eV is HSE06's by our DFT code.", "As the Fermi level rises through the gap, the defect's charge goes from +1 to 0. (+1/0) isn't settled: at a charge of 0, the study in r²SCAN, with self-interaction taken out, traps its electron, and the hybrid binds it less than that study does, and by under 0.6 eV if at all, on a structure from that study. It isn't known whether the defect can turn negative.", "Counting from the valence-band top, the study from r²SCAN's energies, in the same gap, has (+1/0) at 4.19 eV. That study's energy at a charge of 0 isn't plain r²SCAN's, whose self-interaction tends to spread a carrier. The trapped electron's energy is taken from its orbital, as calculated in the same structure without that carrier. Not all of that study's levels are settled.", "At a charge of +1, it has 5 Mg at 2.07 to 2.32 Å and 1 Cd at 2.41 Å, where O had 5 Mg at 2.05 to 2.19 Å and 1 Cd at 2.26 Å.", "With self-interaction taken out, the study in r²SCAN traps an electron 0.36 eV from the conduction-band bottom, at a charge of 0. Methods can differ by half an eV or more on such a carrier, even on one structure.", "These further numbers aren't settled. A state at a charge of 0 isn't counted, since a carrier is bound less than in r²SCAN with its self-interaction taken out. If it is counted, then by HSE06's own states, at +1 and 0, (+1/0) lies 0.34 eV inside the conduction band.", "No starting structure put a second electron into the first one's distortion, so a state with two may lie lower than any here, which would deepen its level or add one.", "HSE06 often makes so wide a gap too narrow, by a few tenths of an eV or, in the widest, by over 2 eV, so levels may lie further from one edge or both than is given, and one just inside the true gap may be missed."], "on_the_method": {"known_error": "Twenty donors' levels were 0.13 eV from measured ones on average, but the eight deeper than 0.1 eV were 0.3 off and the worst 1.2."}}, "run_times": {"this_property": ["Our DFT code, r²SCAN single point (12 atoms, 100 k-points): 6 s on 4 vCPUs (AMD EPYC).", "Our DFT code, HSE06 single point with band energies (12 atoms, 36 k-points, bands at 1 k-point): 17 s on 16 vCPUs (AMD EPYC).", "Our DFT code, r²SCAN single point with band energies (12 atoms, 180 k-points, bands at 4 k-points): 9 s on 4 vCPUs (AMD EPYC).", "Our DFT code, r²SCAN DFPT Γ-point phonons, permittivity and Born charges with their ground state (12 atoms, 100 k-points, further k-points of its own for the field's response): 24 s on 16 vCPUs (AMD EPYC).", "pydefect, finite-size charge corrections, 17 runs: 2 to 4 s each on 4 vCPUs (AMD EPYC), summing to 41 s.", "Its runs, timed or not, include those on the perfect crystal, and the semilocal search for the defect's structures."]}}